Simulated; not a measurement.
{"formula": "BaFe2Al9", "space_group": "P6/mmm", "property": "magnetic ordering temperature, exchange couplings and magnons", "method": {"name": "r²SCAN linear response, with a classical Monte Carlo", "program": "The DFT code and UppASD 6.0.2"}, "notes": ["The spins are turned slightly, with all the electrons free to relax, and the energy is mapped on E = −Σ J e·e over pairs of unit vectors, so a positive J favours parallel spins.", "The Curie–Weiss temperature is much rougher than an ordering temperature, and can have the wrong sign where couplings compete.", "A coupling's neighbours are the number of such pairs that an atom of its first site has, on average.", "The remaining notes are on the crystal's structure and ground state.", "r²SCAN can give a metal moments that are too large, or that the real one lacks, and can choose the wrong order."], "caution": "Some of these results are doubtful; see the notes after them.", "values": {"neel_temperature_K": 481, "mean_field_temperature_K": 555, "curie_weiss_temperature_K": 99, "model_keeps_the_order": true, "magnon_bandwidth_meV": 311, "fastest_magnon_speed_km_per_s": 120, "slowest_magnon_speed_km_per_s": 94, "mean_spins_with_what_they_induce_μB": {"Fe": 1.05}, "chief_couplings": [{"pair": "Fe–Fe", "distance_Å": 3.94, "neighbours": 2, "spins": "opposed", "J_meV": -7.8}, {"pair": "Fe–Fe", "distance_Å": 4.61, "neighbours": 3, "spins": "parallel", "J_meV": 10.7}, {"pair": "Fe–Fe", "distance_Å": 6.06, "neighbours": 6, "spins": "opposed", "J_meV": -8.1}, {"pair": "Fe–Fe", "distance_Å": 7.87, "neighbours": 2, "spins": "parallel", "J_meV": 3.8}, {"pair": "Fe–Fe", "distance_Å": 7.98, "neighbours": 6, "spins": "parallel", "J_meV": 2.2}, {"pair": "Fe–Fe", "distance_Å": 9.12, "neighbours": 6, "spins": "parallel", "J_meV": 2.6}]}, "structure": {"cell": {"a": 7.979, "c": 3.936}, "sites": [["Ba", "1a", 0, 0, 0], ["Fe", "2c", "1/3", "2/3", 0], ["Al", "3f", 0.5, 0, 0], ["Al", "6m", 0.2169, 0.4338, 0.5]], "relaxed_in": "r²SCAN", "starting_structure": "a calculated one from the Materials Project"}, "ground_state": {"method": "r²SCAN", "program": "dft", "energy_above_hull_meV_per_atom": 0, "magnetic_order": "antiferromagnetic"}, "notes_on_the_results": {"notes": ["With all its spins parallel, the crystal lies 29 meV per spin above this order in r²SCAN, which is far less than in the model. So its spins don't follow the model, and none of these values can be relied on.", "In this calculation it is a metal.", "All of one atom's couplings add up to: Fe +143 meV. In such a sum each counts as positive where it favours this order. The model fades them out between 12 and 24 Å, and each sum is of the faded ones, though the chief couplings are given whole. In the model, parallel spins lie 59 meV per spin above this order, with the structure held.", "In the model this order is stable against every small turn, so no spiral, canting or other order lies lower.", "Moments this small change their size as they turn, which the model leaves out, so the temperatures may be wrong by a factor of two or more.", "The magnons are from linear spin-wave theory without anisotropy. The higher magnons would be broadened by the electrons' spin flips. The model holds these small moments at a fixed size, so its magnons may be far off.", "The response is on a k-mesh of 343 points, with a smearing of 0.1 eV.", "A metal's distant couplings converge slowly. In our test on 142 metals of up to 16 atoms, by the force theorem, a k-mesh 1.5 times as fine, with the couplings faded out by 36 Å, changed the mean-field temperature by a median 1%. It changed those stiffnesses and magnon speeds that we would give as values by a median 3%, and one in ten by over 14%, and it reversed the order's stability against small turns in 9 of the metals."]}, "run_times": {"this_property": ["r²SCAN single point (24 atoms, 4×4×4 k-mesh, spin-polarised, light settings): 14 s on 4 vCPUs (AMD EPYC).", "r²SCAN single point with exchange couplings (24 atoms, 7×7×7 k-mesh, spin-polarised): 3.8 min on 16 vCPUs (Intel Xeon).", "UppASD, classical Heisenberg Monte Carlo temperature scan with the model's ground state and spin waves (4 spins and 1,020 couplings per cell, supercells of some thousands of spins): 4.0 min on 2 vCPUs (AMD EPYC).", "Together these used 70 vCPU-minutes."]}}